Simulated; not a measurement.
{"formula": "CdZn(SCN)4", "space_group": "I-4", "property": "surface energy and band edges", "of": {"face": "(1 0 1)", "terminations": ["S, with C at 1.28 Å, N at 2.18 Å and S at 2.89 Å beneath it as cut", "S, with SC at 0.98 Å, CN at 1.61 Å, Cd at 1.76 Å, N at 2.00 Å and Zn at 2.81 Å beneath it as cut"]}, "method": {"name": "r²SCAN on a slab", "program": "dft"}, "notes": ["The cut isn't flat, but goes round some atoms.", "The cut breaks 1.5 Cd–S (2.58 Å) bonds per nm², for the two new faces together.", "The slab's two sides differ, so its energy and stress are their means, and any pair of numbers is in the order of the terminations.", "The slab is bare and stoichiometric. A learned potential (PET-OMat) chose its cut.", "The remaining notes are on the crystal's structure and ground state.", "The gap in r²SCAN is typically 20 to 30% too narrow, by our tests."], "caution": "Some of these results are doubtful; see the notes after them.", "structure": {"cell": {"a": 11.116, "c": 4.548}, "sites": [["Cd", "2a", 0, 0, 0], ["Zn", "2c", 0, 0.5, 0.25], ["C", "8g", 0.0734, 0.2753, 0.8849], ["N", "8g", 0.0441, 0.3611, 0.0131], ["S", "8g", 0.1179, 0.1571, 0.6993]], "relaxed_in": "r²SCAN", "starting_structure": "a measured one from the Crystallography Open Database", "slab": {"atoms": 70, "thickness_A": 21.0, "surface_cell": {"a": 8.18, "b": 8.18, "gamma": 85.6}}}, "values": {"mean_surface_energy_J_per_m2": null, "ionisation_energy_eV": null, "electron_affinity_eV": null}, "ground_state": {"method": "r²SCAN", "program": "dft", "energy_above_hull_meV_per_atom": 271, "magnetic_order": "none"}, "notes_on_the_results": {"notes": ["As cut, the slab has an electric field inside, from a polar cut or from charge that passes between its sides, and it wasn't relaxed. Another termination of this face needn't have one. Such a field tilts a slab's levels, and makes its energy depend on its thickness. So its figures are unreliable, and none is given as a value."], "on_the_method": {"known_error": "None applies, since it gives no value."}}, "run_times": {"this_property": ["The learned potential PET-OMat, first guess at the structure, which DFT may not use (14 atoms): 10 s on 4 vCPUs (AMD EPYC).", "The learned potential PET-OMat, screening and relaxations of candidate slabs, 5 runs (at most 128 atoms): from 2.9 min (1 face) to 9.4 min (12 faces) on 16 vCPUs, summing to 25 min.", "r²SCAN single point, 19 runs: from 26 s (42 atoms, 10 k-points, cell with vacuum) to 9.2 min (84 atoms, 42 k-points, cell with vacuum) on 16 vCPUs, summing to 58 min.", "r²SCAN single point, 5 runs (14 atoms): from 18 s (50 k-points) to 33 s (54 k-points) on 4 vCPUs (Intel Xeon), summing to 2.0 min.", "r²SCAN relaxation in a fixed cell (42 atoms, 8 k-points, cell with vacuum, 20 steps): 1.8 min on 16 vCPUs (Intel Xeon).", "r²SCAN single point with band energies (14 atoms, 24 k-points, bands at 1 k-point): 14 s on 4 vCPUs (Intel Xeon).", "HSE06 single point (14 atoms, 24 k-points): 16 s on 16 vCPUs (Intel Xeon).", "Together these used 23 vCPU-hours.", "These runs were for 8 cuts of its faces together."]}}